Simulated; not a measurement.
{"formula": "HgCd3S4", "space_group": "Pmn2_1", "property": "quasiparticle band gap", "method": {"name": "G₀W₀ from r²SCAN, without phonons or spin–orbit coupling, but for the values that name the coupling", "program": "dft", "known_error": "In our tests on 16 semiconductors with heavy atoms, none an oxide, G₀W₀ from r²SCAN missed the measured band gap by 0.2 eV on average without spin–orbit coupling, and by 0.13 with it."}, "notes": ["For the gap with spin–orbit coupling, each band edge is moved as the coupling moves it in r²SCAN.", "The DFT code gives the quasiparticle levels, and our own scripts extrapolate them in plane waves and k-points and interpolate them onto a denser mesh of k-points."], "values": {"band_gap_eV": 1.9, "gap_type": "direct", "valence_top_at": "Γ", "conduction_bottom_at": "Γ", "least_direct_gap_eV": 1.9, "numerical_error_eV": 0.07, "quasiparticle_weight_at_valence_top": 0.76, "quasiparticle_weight_at_conduction_bottom": 0.8, "gap_between_the_same_states_in_r²SCAN_eV": 1.18, "gap_between_the_same_states_with_bare_exchange_eV": 7.2, "band_gap_with_spin_orbit_eV": 1.9, "least_direct_gap_with_spin_orbit_eV": 1.9}, "structure": {"cell": {"a": 8.297, "b": 7.186, "c": 6.758}, "sites": [["Hg", "2a", 0, 0.1666, 0], ["Cd", "2a", 0, 0.8337, 0.4994], ["Cd", "4b", 0.2501, 0.3333, 0.4993], ["S", "2a", 0, 0.1667, 0.3787], ["S", "2a", 0, 0.8311, 0.8747], ["S", "4b", 0.2483, 0.6657, 0.3747]], "relaxed_in": "r²SCAN+rVV10", "starting_structure": "a calculated one from the Alexandria database"}, "ground_state": {"method": "r²SCAN+rVV10", "program": "dft", "energy_above_hull_meV_per_atom": 13, "band_gap_eV": 1.13, "band_gap_with_spin_orbit_eV": 1.12, "magnetic_order": "none"}, "notes_on_the_results": {"notes": ["G₀W₀ starts from r²SCAN without rVV10, whose gap on this structure is 1.18 eV.", "On 32 k-points, with the screening and the empty bands cut off at 100 eV, G₀W₀'s gap is an unconverged 1.70 eV. Extrapolating the mesh, from 16 and 32 points, changes that by +0.05 eV. Extrapolating the basis, by runs with harder PAW files and cutoffs of up to 260 eV on a coarser mesh, and by a remainder that is fitted to higher cutoffs in small cells, changes it by +0.15 eV. The numerical error is about ±0.07 eV, mostly from the basis.", "Spin–orbit coupling changes r²SCAN's gap by under 0.02 eV."]}, "run_times": {"this_property": ["G₀W₀@r²SCAN quasiparticle energies with their ground state, 2 runs (16 atoms): 69 s (16 k-points, 1,019 bands, 100 eV screening cutoff) and 77 s (2 k-points, 3,940 bands, 260 eV screening cutoff) on 16 vCPUs (Intel Xeon).", "G₀W₀@r²SCAN quasiparticle energies with their ground state (16 atoms, 32 k-points, 1,019 bands, 100 eV screening cutoff): 51 s on 60 vCPUs (Intel Xeon).", "G₀W₀@r²SCAN quasiparticle energies with their ground state, 3 runs (16 atoms, 2 k-points): from 18 s (1,019 bands, 100 eV screening cutoff) to 1.8 min (2,043 bands, 165 eV screening cutoff) on 4 vCPUs (Intel Xeon), summing to 2.8 min.", "r²SCAN+rVV10 single point with band energies (16 atoms, 36 k-points, bands at 7 k-points): 29 s on 4 vCPUs (Intel Xeon).", "r²SCAN single point, 2 runs (16 atoms): 23 s (36 k-points) and 44 s (96 k-points) on 4 vCPUs (AMD EPYC).", "r²SCAN single point with band energies (16 atoms, 36 k-points, bands at 72 k-points): 20 s on 16 vCPUs (AMD EPYC).", "r²SCAN single point with band energies (16 atoms, 36 k-points, bands at 5 k-points): 28 s on 4 vCPUs (AMD EPYC).", "r²SCAN+SOC single point with band energies (16 atoms, 36 k-points, with a search for the band edges over many further k-points): 33 s on 16 vCPUs (Intel Xeon).", "Together these used 2.1 vCPU-hours."]}}